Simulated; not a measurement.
{"material": "amorphous SiO₂/largely crystalline HfO₂ with an oxide layer of 50% Be and 50% P", "family": "dipole layers between amorphous silica and largely crystalline hafnia", "design": {"dopant": "Be", "codopant": "P", "share": 50}, "added_cations_1e14_per_cm2": {"Be": 3.63, "P": 3.63}, "method": "Learned potentials made this structure. NEP89 quenched the two films, and PET-MAD relaxed them, and then, with every mass set to 25 u, melted the middle of the stack at 5000 K, held it at 3200 K for 4.5 ps, cooled it to 1400 K in 9 ps and then to 100 K, and relaxed it. r²SCAN at 500 eV (PAW, Γ point, dipole correction) then relaxed it for up to 12 steps, towards 0.12 eV/Å. Atoms tagged 0 stayed where the potentials put them, and those tagged 2 moved as one body. The undoped stacks' and crystalline oxides' values were calculated beforehand in the DFT code, with the same PAW files. A threshold shift is the vacuum step of a blank, which is the same stack with a layer of HfO₂, less this stack's. In trials with P alone, no chain of bonds joined the silica to the hafnia in 3 of 16 cells. The shift of such a cell is that of two separate faces with the oxide between them, and not of a bonded gate stack.", "check_against_measurements": "This method missed its check: for six elements, differences between mean shifts were 0.32 V off, where 0.25 was allowed and predicting no change gives 0.44. That supports a large change's direction, and not its size. The other quantities are unchecked. No measured shift was compared for Be. No measured shift was compared for P.", "limits": "There is no silicon channel, gate metal or fixed charge, and the layer was put at the interface by hand. The potentials have no explicit long-range electrostatics. PET-MAD's energies favour large dipoles more than r²SCAN's do, so it probably exaggerates differences between layers. The slab's free faces can set its gap. The melt's height is fixed by an assumed volume for each oxide, which the added thickness mostly repeats.", "note": "This is one small glass. Its step scatters from glass to glass by 0.6 to 1.2 V, depending on the layer, so only the mean of many is a prediction. A state's shares are as the DFT code divides it among the atoms, and another division would give other shares.", "zero_of_the_shifts": "The blank only adds HfO₂ to HfO₂, which should shift nothing, yet its vacuum step lies 0.26 ± 0.05 V from that of the stack with no layer, for an unknown cause. So the zero of these shifts is unsure by about that much, and those from the blank were mostly more negative than the measured ones. This layer's mean shift is negative from the blank and positive from the stack with no layer, so the calculation doesn't show which way it moves a threshold.", "threshold_shift_of_all_cells_V": {"mean": -0.254, "standard_error": 0.106, "cells": 126, "mean_from_the_stack_with_no_layer": 0.026}, "r2SCAN": {"vacuum_step_hafnia_less_silica_eV": -2.561, "slab_gap_eV": 2.423, "highest_filled_state_shares": {"O": 0.93, "Si": 0.07, "Hf": 0.0, "P": 0.0, "Be": 0.0}, "lowest_empty_state_shares": {"O": 0.4, "Si": 0.0, "Hf": 0.6, "P": 0.0, "Be": 0.0}, "threshold_shift_V": 1.061, "largest_force_left_eV_per_angstrom": 0.113, "dopants": {"Be": {"effective_coordination_number": 2.88, "oxygen_bond_angstrom": 1.552, "share_of_its_oxygens_on_Si": 0.18, "share_of_its_oxygens_on_Hf": 0.55}, "P": {"effective_coordination_number": 3.94, "oxygen_bond_angstrom": 1.531, "share_of_its_oxygens_on_Si": 0.2, "share_of_its_oxygens_on_Hf": 0.53}}, "Si_O_Si_bridges": 44, "oxygens_on_one_Si": 8, "O_O_bonds": 0}, "structure_from_the_learned_potentials": {"cell_angstrom": [10.5, 10.5, 29.0], "elements": "O Si O O O O Si O O O Si O O O Si O O Si O Si O Si O O O Si O Si Si O Si Si O O O O Si O O O O O Si O O O O O Si Si Si Si O O O O O O O O Si O O Si Si Si O O Si O Si O O Hf O Hf Hf Hf Hf O Hf O Hf Hf O O Hf O Hf O Hf O Hf O O Hf O O O Hf O Hf O O O O O O O O O O Hf O O O O O O O O O O O Hf Hf Hf O Hf O O Hf O O O O Hf O Hf O Hf O O O O O P O O O O O Be Be O O P O O Be P O P O Be O", "tags": "0101000010011010010001010111010000100011110111101101010110111110100100111122112212211212121122221111122122211221212221111222122111121211122221211111111111111111111111", "positions_angstrom": [[2.121, 7.28, 5.236], [6.466, 8.475, 9.919], [10.264, 1.556, 7.971], [4.835, 3.831, 13.783], [2.691, 8.242, 7.725], [8.355, 8.876, 6.79], [4.831, 10.38, 6.119], [0.05, 10.174, 6.01], [6.64, 1.829, 13.65], [6.27, 8.581, 8.358], [0.687, 0.964, 6.747], [1.591, 9.92, 10.5], [1.528, 2.81, 9.929], [10.127, 7.461, 5.607], [1.122, 9.171, 11.744], [0.096, 8.623, 8.023], [5.405, 4.219, 6.386], [5.139, 5.934, 10.136], [1.073, 3.748, 7.576], [0.381, 2.865, 8.73], [3.674, 9.359, 5.541], [9.212, 3.676, 11.157], [3.021, 3.514, 5.713], [7.902, 9.079, 10.312], [0.8, 4.905, 5.252], [5.311, 5.17, 12.861], [6.832, 5.435, 13.311], [5.722, 2.666, 14.643], [0.868, 6.426, 5.819], [3.726, 6.682, 10.333], [1.425, 3.586, 6.0], [3.498, 0.993, 8.342], [4.831, 1.484, 5.645], [4.603, 10.494, 7.712], [5.215, 9.204, 10.586], [6.742, 6.724, 6.628], [9.913, 8.779, 6.56], [4.023, 2.496, 7.944], [3.699, 0.843, 9.944], [0.049, 3.326, 12.005], [8.101, 0.007, 12.44], [8.776, 5.212, 11.62], [6.857, 8.356, 6.872], [6.368, 6.938, 10.433], [2.092, 7.784, 12.146], [9.61, 3.567, 9.565], [5.237, 4.772, 11.28], [1.055, 6.288, 7.438], [2.246, 6.606, 10.969], [8.19, 6.168, 12.802], [1.317, 7.613, 8.328], [8.516, 9.053, 11.811], [0.813, 2.128, 5.597], [10.07, 8.712, 11.836], [2.126, 0.716, 7.49], [4.348, 1.808, 15.107], [3.067, 1.434, 17.301], [6.137, 9.443, 5.876], [8.057, 2.59, 11.553], [1.228, 7.117, 9.842], [4.588, 0.114, 11.08], [2.633, 2.918, 12.483], [4.33, 6.402, 13.158], [5.452, 5.758, 6.999], [7.203, 1.361, 12.193], [3.242, 7.932, 6.208], [4.287, 6.706, 6.392], [3.952, 10.095, 12.495], [4.372, 2.923, 6.401], [5.309, 5.519, 8.606], [1.572, 3.485, 11.436], [7.869, 7.732, 12.526], [2.674, 9.23, 18.098], [6.341, 8.464, 16.368], [2.58, 3.417, 21.743], [4.33, 4.831, 22.229], [4.023, 8.37, 13.498], [9.838, 3.179, 19.637], [4.33, 10.078, 22.242], [6.084, 5.943, 21.949], [5.914, 8.828, 19.621], [9.579, 3.413, 21.747], [0.83, 4.828, 22.229], [2.487, 8.021, 19.724], [5.622, 8.599, 14.506], [2.58, 0.691, 21.946], [7.901, 0.303, 18.188], [4.329, 8.704, 23.714], [2.676, 0.637, 19.216], [7.826, 3.456, 23.702], [5.852, 3.154, 19.678], [4.419, 7.413, 19.859], [9.581, 2.162, 23.331], [2.579, 8.665, 21.759], [4.326, 3.459, 23.7], [0.831, 10.077, 22.242], [9.076, 2.068, 18.071], [9.507, 4.649, 18.287], [6.612, 1.949, 18.309], [0.56, 5.927, 18.002], [0.78, 4.672, 20.091], [7.832, 4.829, 22.232], [0.83, 6.263, 23.76], [6.058, 9.866, 17.922], [4.331, 1.02, 23.759], [6.077, 3.419, 21.745], [6.078, 8.666, 21.759], [7.622, 9.996, 20.03], [6.222, 4.605, 18.258], [0.831, 1.019, 23.761], [0.833, 3.457, 23.7], [1.163, 9.867, 20.071], [2.58, 7.41, 23.338], [1.261, 2.13, 19.559], [7.836, 6.263, 23.763], [9.58, 0.686, 21.951], [6.082, 0.691, 21.949], [9.752, 9.774, 18.119], [6.559, 3.129, 15.875], [4.394, 4.682, 20.052], [1.734, 3.938, 17.577], [9.581, 5.941, 21.945], [9.578, 8.662, 21.758], [4.33, 6.264, 23.758], [4.796, 6.119, 18.294], [7.829, 10.076, 22.244], [6.08, 2.167, 23.33], [2.49, 8.647, 14.931], [2.567, 3.807, 19.545], [4.177, 9.994, 20.129], [3.94, 2.221, 19.623], [2.581, 2.167, 23.328], [2.563, 6.101, 18.828], [2.579, 5.943, 21.944], [3.954, 4.78, 16.861], [4.205, 10.05, 16.12], [7.775, 3.614, 17.412], [7.83, 1.018, 23.764], [9.582, 7.409, 23.338], [0.83, 8.704, 23.714], [6.082, 7.412, 23.34], [6.488, 7.361, 18.353], [7.826, 8.703, 23.716], [4.436, 7.584, 16.869], [7.446, 6.879, 15.769], [5.878, 1.095, 11.315], [3.498, 0.864, 15.98], [2.156, 0.634, 15.155], [8.049, 9.682, 16.388], [1.176, 9.977, 13.253], [0.221, 9.566, 15.564], [0.505, 7.595, 19.136], [3.15, 3.424, 13.779], [9.57, 9.396, 16.622], [1.713, 5.925, 16.243], [9.799, 6.88, 16.55], [8.793, 6.18, 15.617], [1.868, 5.112, 11.382], [7.862, 3.624, 20.005], [3.494, 8.792, 16.847], [2.514, 4.622, 16.369], [8.662, 4.696, 15.897], [1.437, 9.763, 14.727], [2.438, 3.807, 15.092], [0.072, 9.111, 19.187], [9.226, 6.259, 14.109]]}, "structure_after_r2SCAN": {"cell_angstrom": [10.5, 10.5, 29.0], "elements": "O Si O O O O Si O O O Si O O O Si O O Si O Si O Si O O O Si O Si Si O Si Si O O O O Si O O O O O Si O O O O O Si Si Si Si O O O O O O O O Si O O Si Si Si O O Si O Si O O Hf O Hf Hf Hf Hf O Hf O Hf Hf O O Hf O Hf O Hf O Hf O O Hf O O O Hf O Hf O O O O O O O O O O Hf O O O O O O O O O O O Hf Hf Hf O Hf O O Hf O O O O Hf O Hf O Hf O O O O O P O O O O O Be Be O O P O O Be P O P O Be O", "tags": "0101000010011010010001010111010000100011110111101101010110111110100100111122112212211212121122221111122122211221212221111222122111121211122221211111111111111111111111", "positions_angstrom": [[2.121, 7.28, 5.236], [6.47, 8.47, 9.915], [10.264, 1.556, 7.971], [4.929, 3.86, 13.701], [2.691, 8.242, 7.725], [8.355, 8.876, 6.79], [4.831, 10.38, 6.119], [0.05, 10.174, 6.01], [6.656, 1.762, 13.576], [6.27, 8.581, 8.358], [0.687, 0.964, 6.747], [1.663, 9.834, 10.35], [1.535, 2.794, 9.917], [10.127, 7.461, 5.607], [1.176, 9.153, 11.622], [0.096, 8.623, 8.023], [5.405, 4.219, 6.386], [5.175, 5.919, 10.127], [1.073, 3.748, 7.576], [0.381, 2.865, 8.73], [3.674, 9.359, 5.541], [9.261, 3.687, 11.139], [3.021, 3.514, 5.713], [7.909, 9.093, 10.266], [0.8, 4.905, 5.252], [5.423, 5.193, 12.807], [6.946, 5.436, 13.265], [5.798, 2.684, 14.54], [0.868, 6.426, 5.819], [3.757, 6.644, 10.345], [1.425, 3.586, 6.0], [3.498, 0.993, 8.342], [4.831, 1.484, 5.645], [4.603, 10.494, 7.712], [5.221, 9.161, 10.664], [6.742, 6.724, 6.628], [9.913, 8.779, 6.56], [4.023, 2.496, 7.944], [3.727, 0.858, 9.938], [0.084, 3.312, 11.996], [8.195, 0.025, 12.374], [8.857, 5.238, 11.545], [6.857, 8.356, 6.872], [6.395, 6.934, 10.43], [2.14, 7.783, 12.097], [9.622, 3.572, 9.55], [5.33, 4.747, 11.246], [1.055, 6.288, 7.438], [2.27, 6.574, 10.946], [8.273, 6.195, 12.712], [1.317, 7.613, 8.328], [8.57, 9.066, 11.738], [0.813, 2.128, 5.597], [10.12, 8.709, 11.742], [2.126, 0.716, 7.49], [4.376, 1.906, 14.988], [3.079, 1.514, 17.142], [6.137, 9.443, 5.876], [8.095, 2.626, 11.547], [1.238, 7.067, 9.83], [4.643, 0.151, 11.049], [2.699, 2.884, 12.427], [4.458, 6.432, 13.1], [5.452, 5.758, 6.999], [7.272, 1.355, 12.124], [3.242, 7.932, 6.208], [4.287, 6.706, 6.392], [3.997, 10.231, 12.486], [4.372, 2.923, 6.401], [5.309, 5.519, 8.606], [1.609, 3.465, 11.422], [7.917, 7.753, 12.465], [2.768, 9.312, 17.93], [6.452, 8.573, 16.184], [2.694, 3.513, 21.572], [4.445, 4.927, 22.058], [4.123, 8.424, 13.32], [9.958, 3.271, 19.461], [4.444, 10.174, 22.071], [6.199, 6.039, 21.778], [6.025, 8.917, 19.443], [9.693, 3.51, 21.576], [0.944, 4.925, 22.058], [2.612, 8.116, 19.558], [5.695, 8.706, 14.355], [2.694, 0.787, 21.775], [8.014, 0.38, 18.027], [4.443, 8.801, 23.543], [2.771, 0.739, 19.056], [7.94, 3.552, 23.531], [5.965, 3.254, 19.507], [4.542, 7.5, 19.691], [9.695, 2.259, 23.16], [2.694, 8.761, 21.588], [4.441, 3.555, 23.529], [0.945, 10.173, 22.071], [9.191, 2.141, 17.926], [9.632, 4.729, 18.109], [6.729, 2.026, 18.181], [0.667, 6.028, 17.844], [0.893, 4.78, 19.923], [7.946, 4.925, 22.061], [0.944, 6.359, 23.589], [6.165, 9.959, 17.759], [4.445, 1.116, 23.588], [6.191, 3.515, 21.574], [6.192, 8.762, 21.588], [7.734, 10.09, 19.871], [6.342, 4.692, 18.084], [0.945, 1.115, 23.59], [0.947, 3.554, 23.529], [1.268, 9.965, 19.907], [2.695, 7.506, 23.167], [1.37, 2.232, 19.409], [7.95, 6.359, 23.592], [9.694, 0.782, 21.78], [6.196, 0.788, 21.778], [9.864, 9.848, 17.958], [6.667, 3.142, 15.751], [4.509, 4.783, 19.886], [1.82, 4.038, 17.422], [9.696, 6.037, 21.774], [9.692, 8.759, 21.586], [4.444, 6.36, 23.587], [4.913, 6.213, 18.118], [7.943, 10.173, 22.073], [6.195, 2.263, 23.158], [2.602, 8.717, 14.774], [2.683, 3.914, 19.372], [4.275, 10.076, 19.96], [4.045, 2.319, 19.431], [2.695, 2.264, 23.157], [2.686, 6.201, 18.663], [2.693, 6.039, 21.773], [4.049, 4.853, 16.717], [4.289, 10.147, 15.995], [7.889, 3.688, 17.257], [7.945, 1.114, 23.593], [9.696, 7.505, 23.167], [0.945, 8.8, 23.543], [6.196, 7.508, 23.169], [6.61, 7.452, 18.184], [7.94, 8.799, 23.545], [4.549, 7.68, 16.71], [7.563, 6.995, 15.594], [5.99, 1.071, 11.194], [3.542, 0.934, 15.836], [2.224, 0.69, 14.992], [8.16, 9.792, 16.214], [1.245, 10.022, 13.096], [0.323, 9.603, 15.408], [0.621, 7.683, 18.999], [3.261, 3.422, 13.688], [9.679, 9.513, 16.454], [1.83, 6.028, 16.094], [9.897, 6.939, 16.411], [8.892, 6.26, 15.47], [1.888, 5.096, 11.404], [7.977, 3.72, 19.833], [3.591, 8.872, 16.68], [2.607, 4.713, 16.216], [8.717, 4.783, 15.741], [1.53, 9.81, 14.561], [2.516, 3.893, 14.954], [0.188, 9.19, 19.024], [9.356, 6.32, 13.978]]}, "run_times": ["melt and quench of 2 cells with the learned potential PET-MAD, 64 runs (166 atoms): 2,256 to 5,092 s each on 4 vCPUs (AMD EPYC, Intel Xeon).", "r²SCAN relaxation, 126 runs (166 atoms): 120 to 810 s each on 16 vCPUs (AMD EPYC, Intel Xeon).", "HSE06 single point, 4 runs (166 atoms): 592 to 668 s each on 16 vCPUs (AMD EPYC, Intel Xeon)."]}